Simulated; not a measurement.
{"formula": "Ga2AlN3", "space_group": "Imm2", "property": "point defect", "of": {"defect": "N on Al's site"}, "method": {"name": "r²SCAN supercell at one k-point, searched from several starting structures in PBEsol, corrected for its size, and set against HSE06's band edges", "program": "VASP 6.6.1, with our DFT code for the band edges and the permittivity, and pydefect 0.10.1 for the correction", "known_error": "This sort of defect wasn't checked systematically, but donors' levels deeper than 0.1 eV were 0.4 eV from measured ones on average, and anion vacancies' 0.6 eV; formation energies were 0.5 eV off for Schottky and Frenkel pairs, nearly all in halides, and a like calculation of neutral oxygen vacancies was 0.8 eV off."}, "notes": ["N₂ is taken as no richer than at 1000 K and 1 bar, and all else is at 0 K.", "The remaining notes are on the crystal's structure and ground state.", "The gap in r²SCAN is typically 20 to 30% too narrow, by our tests."], "caution": "Some of these results are doubtful; see the notes after them.", "structure": {"cell": {"a": 3.151, "b": 9.453, "c": 4.451}, "sites": [["Ga", "4d", 0, 0.3341, 0], ["Al", "2a", 0, 0, 0.0011], ["N", "2b", 0, 0.5, 0.7377], ["N", "4d", 0, 0.1627, 0.7565]], "relaxed_in": "r²SCAN", "starting_structure": "a calculated one from the Alexandria database"}, "values": {"host_band_gap_eV": 3.77, "stable_charges": [2, 1, 0, -1], "transition_levels": [{"charges": "+2/+1", "above_valence_band_eV": 0.98, "below_conduction_band_eV": 2.78}, {"charges": "+1/0", "above_valence_band_eV": 2.26, "below_conduction_band_eV": 1.51}, {"charges": "0/-1", "above_valence_band_eV": 2.36, "below_conduction_band_eV": 1.4}], "formation_energy_with_fermi_level_at_valence_band_top_eV": {"+2": 5.97, "+1": 6.95, "0": 9.21, "-1": 11.57, "-2": 15.55}, "formation_energy_with_fermi_level_in_mid_gap_eV": 8.83, "growth_for_these_energies": {"favours_the_defect": "most", "chemical_potentials_from_elements_at_0_K_eV": {"N": -1.03, "Al": -2.23}, "in_equilibrium_with": ["the phases into which the crystal would decompose, in its place", "N₂ gas at 1000 K and 1 bar", "solid AlN from the Materials Project"]}, "opposite_growth": {"chemical_potentials_from_elements_at_0_K_eV": {"N": -1.31, "Al": -1.96}, "in_equilibrium_with": ["the phases into which the crystal would decompose, in its place", "elemental Ga", "solid AlN from the Materials Project", "solid GaN from the Materials Project"], "adds_to_formation_energy_eV": 0.55}, "unpaired_electrons": {"+2": 0, "+1": 1, "0": 0, "-1": 1}, "capture_of_a_carrier": {"charge_before": 0, "captures": "hole", "zero_phonon_line_eV": 2.26, "relaxation_energy_eV": 1.28, "mean_phonon_energy_meV": 35, "huang_rhys_factor": 36.8, "classical_barrier_to_nonradiative_capture_eV": 0.19, "emission_peak_if_radiative_eV": 0.98, "emission_width_at_300_K_eV": 0.65}}, "ground_state": {"method": "r²SCAN", "program": "our DFT code", "energy_above_hull_meV_per_atom": 13, "magnetic_order": "none"}, "notes_on_the_results": {"notes": ["Charges from +2 to −2 were calculated, in a supercell of 72 atoms whose images lie 9.5 Å apart. There, at one mean-value k-point, away from Γ, VASP relaxed 20 defect structures with PBEsol, and then, with r²SCAN, the best at each charge that the defect held. A relaxation stops, often at its first step in the second functional, once it is predicted to gain under 4 meV more in the first or 8 meV in the second, and that gain is counted. One that runs out of steps may have up to 50 meV left. The size correction (after Kumagai and Oba) uses a static permittivity of 9.2.", "Aligned by the mean electrostatic potential, HSE06's valence-band top lies 0.60 eV below r²SCAN's, and its conduction-band bottom 0.22 eV above r²SCAN's, whose gap is 2.95 eV with the supercell's settings. Unless it is said below, a deep level stays put while those edges move, so its depth changes by that edge's shift.", "At a charge of +2, it has 4 N at 1.54 to 1.58 Å, where Al had 4 N at 1.89 Å. At a charge of +1, with one unpaired electron and 78% of the atoms' spin on two N, it has 3 N at 1.49 Å, where Al had 4 N at 1.89 Å (of which 1 N is now 2.40 Å away), and lies 0.3 Å off the site. At a charge of 0, it has 3 N at 1.54 Å, where Al had 4 N at 1.89 Å (of which 1 N is now 2.99 Å away), and lies 0.9 Å off the site. At a charge of −1, with one unpaired electron and 62% of the atoms' spin on one N, it has 2 N at 1.48 Å, where Al had 4 N at 1.89 Å (of which 2 N are now 2.38 to 3.06 Å away), and lies 1.0 Å off the site.", "At a charge of −2 it or the atoms near it can rearrange, but the best such structure that was found misses being stable by 0.21 eV where it comes nearest: it has 2 N at 1.53 to 1.56 Å, where Al had 4 N at 1.89 Å (of which 2 N are now 2.58 to 2.93 Å away), and lies 0.9 Å off the site.", "These energies put the crystal 13 meV per atom above its competing phases of other formulas, which is within the functional's error, so it is taken as level with them, which narrows the chemical potentials' range or fixes them.", "At a charge of 0 the defect can capture a hole from the valence-band top, which frees 2.26 eV. The atoms then move, by 2.5 amu^½ Å in mass-weighted distance, and give 1.28 eV to phonons, so the emission peaks at 0.98 eV. Of that relaxation, 0.15 eV is the correction for the cell's size, mostly for the ions' polarisation beyond it. The motion and its forces are only those within the cell. By the forces that set off that motion, the phonons' mean energy is 35 meV, and so the Huang–Rhys factor is 37. That makes the band 0.50 eV wide at half its height in the cold, and 0.65 eV at 300 K. The two states' parabolas cross 0.19 eV up, which is the classical barrier to capture without light. Any error in HSE06's gap passes into these energies. Stiff modes rule the phonons' mean energy, so the Huang–Rhys factor is a lower bound. In our tests in GaN, this method's emission peaks were 0.15 to 0.9 eV too low.", "The charge 0 is stable by only 0.05 eV, which is within this method's error, so it may not be stable at all. Only the nearest neighbours are listed, so longer bonds may be left out. HSE06 often makes so wide a gap too narrow, by a few tenths of an eV or, in the widest, by over 2 eV, so levels may lie further from one edge or both than is given, and one just inside the true gap may be missed. The edges' error also passes into the formation energies of charged states, and of those with a shallow or localised carrier."]}, "run_times": {"this_property": ["Our DFT code, r²SCAN single point (6 atoms, 135 k-points): 6 s on 4 vCPUs (Intel Xeon Platinum 8488C).", "Our DFT code, HSE06 single point (6 atoms, 135 k-points): 12 s on 16 vCPUs (AMD EPYC).", "Our DFT code, r²SCAN single point with band energies (6 atoms, 243 k-points, bands at 4 k-points): 9 s on 4 vCPUs (Intel Xeon Platinum 8175M).", "Our DFT code, r²SCAN DFPT Γ-point phonons, permittivity and Born charges with their ground state (6 atoms, 240 k-points, further k-points of its own for the field's response): 40 s on 4 vCPUs (Intel Xeon 6975P-C).", "pydefect, finite-size charge corrections, 21 runs: 2 to 3 s each on 4 vCPUs (AMD EPYC), summing to 48 s.", "Its runs, timed or not, include those on the perfect crystal, and any on an element, but not those behind its hull of competing phases."]}}